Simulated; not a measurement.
{"formula": "B4C", "space_group": "R-3m", "property": "the gap and the moments in a hybrid functional", "method": {"name": "a hybrid functional, starting from the crystal as relaxed in r²SCAN", "program": "dft", "settings": {"hybrid": "r2SCANh"}, "run_in": "r²SCANh", "as_run": ["The DFT code calculated the crystal as relaxed in r²SCAN, with no atom moved, in r²SCANh, which has 10% exact exchange at every range, with the rest of exchange and correlation from r²SCAN."], "in_general": "Bands and any moments are made self-consistent in the hybrid from the ground state's magnetic order, with atoms held and without spin–orbit coupling. The less a crystal screens, the more exact exchange it needs. In our tests against 125 nonmagnetic solids' measured gaps, HSE06 was mostly nearer where PBE0 gave under 5 eV, which averaged 0.5 too wide. PBE0 was nearer above. Beyond 6.5 eV both fell short. The DFT code gives the levels and the moments, and our own scripts find the band edges among them.", "caveats": ["This is the ideal B₁₂(CCC) structure that was first published. Real boron carbide has mostly B₁₁C icosahedra and C–B–C chains, and a model of that is calculated apart."]}, "notes": ["The DFT code calculated the crystal as relaxed in r²SCAN, with no atom moved, in r²SCANh, which has 10% exact exchange at every range, with the rest of exchange and correlation from r²SCAN."], "structure": {"cell": {"a": 5.632, "c": 12.076}, "sites": [["B", "18h", 0.1079, 0.8921, 0.3861], ["B", "18h", 0.166, 0.834, 0.1404], ["C", "3a", 0, 0, 0], ["C", "6c", 0, 0, 0.1098]], "relaxed_in": "r²SCAN", "starting_structure": "a calculated one from the Materials Project"}, "values": {"band_gap_by_r²SCANh_in_eV": 2.42}, "notes_on_the_results": {"notes": ["Band gap (r²SCANh): 2.42 eV, indirect, from a point near k = (0.33, 0, 0.29) to a point near k = (0.54, 0, 0.17). At their nearest, the two edges' k-points lie 0.28 Å⁻¹ apart. The least direct gap is 2.46 eV, at the zone-boundary point k = (0.5, 0, 0.5). r²SCAN's own gap is 1.79 eV, and its least direct gap is 1.83 eV. Here k is in the reciprocal axes of the conventional cell."]}, "run_times": {"this_calculation": ["r²SCANh single point with band energies (15 atoms, 80 k-points, bands at 5 k-points): 19 s on 16 vCPUs (Intel Xeon)."]}}